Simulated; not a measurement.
{"formula": "SnSeS", "space_group": "P3m1", "property": "point defect", "of": {"defect": "interstitial S"}, "method": {"name": "HSE06 supercell at one k-point, with the atoms held where r²SCAN+rVV10 left them after a search in PBEsol, and corrected for its size", "program": "VASP 6.6.1, with our DFT code for the band gap and the permittivities, and pydefect 0.10.1 for the correction"}, "notes": ["Charges from +4 to −2 were calculated, in a supercell of 54 atoms whose images lie 11.2 Å apart. There, at one mean-value k-point, away from Γ, VASP relaxed 22 defect structures with PBEsol, and then, with r²SCAN+rVV10, the best at each charge that the defect held. A relaxation stops, often at its first step in the second functional, once it is predicted to gain under 4 meV more in the first or 8 meV in the second, and that gain is counted. One that runs out of steps may have up to 50 meV left. The size correction (after Kumagai and Oba) uses a static permittivity of 6.7 to 19.0 by axis.", "Only its likeliest places were calculated, so a lower one may have been missed. Only the nearest neighbours are listed, so longer bonds may be left out.", "The remaining notes are on the crystal's structure and ground state.", "The gap in r²SCAN+rVV10 is typically 20 to 30% too narrow, by our tests.", "With spin–orbit coupling a gap in r²SCAN+rVV10 is usually too narrow, so it needn't be nearer the real one than the gap without."], "caution": "Some of these results are doubtful; see the notes after them.", "values": {"host_band_gap_eV": 1.62, "stable_charges": [4, 2, 0], "further_charges_may_be_stable": true, "transition_levels": [{"charges": "+4/+2", "above_valence_band_eV": 0.54, "below_conduction_band_eV": 1.08}, {"charges": "+2/0", "above_valence_band_eV": 0.66, "below_conduction_band_eV": 0.96}]}, "structure": {"cell": {"a": 3.744, "c": 6.097}, "sites": [["Sn", "1a", 0, 0, 0], ["Se", "1b", "1/3", "2/3", 0.2611], ["S", "1c", "2/3", "1/3", 0.7624]], "relaxed_in": "r²SCAN+rVV10", "starting_structure": "a calculated one from the Materials Project"}, "ground_state": {"method": "r²SCAN+rVV10", "program": "our DFT code", "energy_above_hull_meV_per_atom": 14, "magnetic_order": "none"}, "notes_on_the_results": {"notes": ["VASP then ran HSE06 on five of the defect's structures and on the perfect cell, with the atoms held. Those are the states that were stable in r²SCAN or might become so, and the hybrid hasn't tested any other charge. The valence-band top is the perfect cell's highest level, moved by r²SCAN's step from its k-point to the true top, and the gap of 1.6 eV is HSE06's by our DFT code. These values leave out spin–orbit coupling, which narrows the ground state's gap by 0.12 eV.", "As the Fermi level rises through the gap, the defect's charge goes from +4 to +2, then 0. (+4/+2) lies 0.54 eV above the valence-band top and 1.08 eV below the conduction-band bottom. It takes more than one electron at once (negative U), and there the charge +3 lies 0.14 eV higher. (+2/0) lies 0.66 eV above the valence-band top and 0.96 eV below the conduction-band bottom. It takes more than one electron at once (negative U), and there the charge +1 lies 0.30 eV higher. No negative state was found to be stable in the gap.", "Counting from the valence-band top, the study from r²SCAN+rVV10's energies, in the same gap, has (+4/+2) at 0.48 eV; (+2/0) at 0.57 eV. Not all of that study's levels are settled.", "At a charge of 0, it has 1 S at 1.98 Å, and one S atom has moved 0.7 Å away from it. At a charge of +2, it has 1 S at 2.02 Å and 1 Se at 2.22 Å. At a charge of +4, it has 1 S at 2.02 Å and 2 Se at 2.27 to 2.30 Å.", "At a charge of +2 at least one starting structure didn't settle, or rearranged the whole cell, and is left out. The search stops at a charge of +4, though the defect has more electrons to lose. So a level may be missing where the Fermi level is low.", "The remaining notes are on the crystal's structure and ground state.", "Another structure of this formula, one from OQMD in space group Pmn2_1, lies 9 meV per atom below the crystal."], "on_the_method": {"known_error": "This sort of defect wasn't checked systematically, but donors' levels deeper than 0.1 eV were 0.3 eV from measured ones on average, and anion vacancies' 0.5 eV."}}, "run_times": {"this_property": ["Our DFT code, r²SCAN single point, 2 runs (3 atoms): 6 s (144 k-points) and 11 s (600 k-points) on 4 vCPUs (AMD EPYC).", "Our DFT code, r²SCAN single point with band energies, 3 runs (3 atoms, 144 k-points): from 6 s (bands at 35 k-points) to 8 s (bands at 127 k-points) on 4 vCPUs (AMD EPYC), summing to 20 s.", "Our DFT code, HSE06 single point with band energies (3 atoms, 243 k-points, bands at 5 k-points): 41 s on 16 vCPUs (Intel Xeon).", "Our DFT code, r²SCAN single point with band energies (3 atoms, 288 k-points, bands at 4 k-points): 4 s on 4 vCPUs (Intel Xeon).", "Our DFT code, r²SCAN DFPT Γ-point phonons, permittivity and Born charges with their ground state (3 atoms, 243 k-points, further k-points of its own for the field's response): 44 s on 4 vCPUs (Intel Xeon).", "pydefect, finite-size charge corrections, 25 runs: 1 to 3 s each on 4 vCPUs, summing to 48 s.", "Its runs, timed or not, include those on the perfect crystal, and the semilocal search for the defect's structures."]}}